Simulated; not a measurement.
{"formula": "Cu3GeF8", "space_group": "C222", "property": "Bader charges", "method": {"name": "r²SCAN+U (U = 3 eV on Cu), with Bader's analysis of the density", "program": "our DFT code", "known_error": "In our tests on over 100 crystals, our DFT code's and VASP's mean charges of an element differed by 0.01 e in the median, and by about 0.3 e at most, in perchlorates, where our DFT code's match a calculation with all the electrons."}, "notes": ["Sites are numbered by element in the order of the structure's list, and are given only where an element's atoms differ by 0.05 e or more.", "A Bader charge is not an oxidation state: in a salt it's usually smaller, and in an alloy it also counts how the atoms share the space.", "Our own script averages the atoms' charges, and gives any maximum of the density on a bond between two like atoms of a non-metal or metalloid to those atoms.", "Electrons between the atoms, as in an electride, count as an atom's unless the density has a maximum there.", "The remaining notes are on the crystal's structure and ground state.", "r²SCAN+U can choose the wrong magnetic order, or give one to a crystal that really has none."], "caution": "The crystal's structure or ground state is in some doubt; see the notes after the results.", "values": {"mean_charges_e": {"Cu": 1.04, "Ge": 2.78, "F": -0.74}, "charges_of_unlike_sites_e": {"Cu1": 1.21, "Cu2": 0.95}, "mean_basin_volumes_Å3": {"Cu": 13.0, "Ge": 5.5, "F": 14.5}}, "structure": {"cell": {"a": 5.324, "b": 9.936, "c": 6.221}, "sites": [["Cu", "2a", 0, 0, 0], ["Cu", "4k", 0.25, 0.25, 0.7666], ["Ge", "2d", 0, 0, 0.5], ["F", "4g", 0, 0.1913, 0], ["F", "4h", 0, 0.1841, 0.5], ["F", "8l", 0.2354, 0.0064, 0.7071]], "relaxed_in": "r²SCAN+U (U = 3 eV on Cu)", "starting_structure": "a calculated one from the Alexandria database"}, "ground_state": {"method": "r²SCAN+U", "program": "our DFT code", "energy_above_hull_meV_per_atom": 116, "magnetic_order": "ferromagnetic"}, "notes_on_the_results": {"notes": ["The basins leave out 2% of the cell, where the density is under 0.001 electrons per bohr³.", "The remaining notes are on the crystal's structure and ground state.", "The lowest calculated mixture of competing phases rests on the fitted energy of Cu, with which that metal's compounds are usually off by 0.1 eV for each of its atoms, and seldom by over 0.3. Alloys and other metal-rich compounds of Cu are left out in r²SCAN+U, and one of them might lower the mixture.", "The ground state's Fermi level lies about 0.2 eV below a gap of about 1.1 eV, with 1 hole between them for every 12 atoms.", "The crystal comes out as a metal with its U, which suits insulators: a U favours moments, and an order of charges or orbitals that would open a gap can be missed."]}, "run_times": {"this_property": ["Our DFT code, r²SCAN+U single point with Bader charges (12 atoms, 576 k-points, spin-polarised): 87 s on 16 vCPUs (AMD EPYC)."]}}